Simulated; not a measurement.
{"formula": "Ge8Se7S", "space_group": "P-1", "property": "core-level binding energy in X-ray photoemission", "of": {"line": "S 2p3/2"}, "method": {"name": "HSE06 without the valence electrons' spin–orbit coupling, with a core electron taken out of one atom in a supercell of 64 atoms, and the valence electrons relaxed (ΔSCF)", "program": "dft", "known_error": "In our tests without moments, this calculation in HSE06 missed 25 measured lines of B to Ti by 0.45 eV on average, mostly on the low side."}, "notes": ["The hole leaves the supercell charged. The DFT code adds 0.14 eV for its periodic images, with the electrons' permittivity of 12.0 to 13.1 that it gives in r²SCAN.", "Counted from the valence band's top, an energy tells as much of that top as of the atom's charge, and a spectrum that is counted from the Fermi level would lie higher.", "The energies are the calculation's own, with no measured line to set their scale. In the supercell, the DFT code's search for a lower state of the electrons was off. Satellites, vibrations and surfaces are left out."], "caution": "The crystal's structure or ground state is in some doubt; see the notes after the results.", "values": {"binding_energy_from_the_valence_band_top_eV": 161.12, "counted_from": "the valence band's top"}, "structure": {"cell": {"a": 8.805, "b": 8.805, "c": 11.539, "alpha": 73.81, "beta": 73.65, "gamma": 62.17}, "sites": [["Ge", "2i", 0.088, 0.2162, 0.1227], ["Ge", "2i", 0.0898, 0.4721, 0.6256], ["Ge", "2i", 0.1533, 0.0244, 0.8768], ["Ge", "2i", 0.1587, 0.7781, 0.3762], ["Ge", "2i", 0.3332, 0.7267, 0.6297], ["Ge", "2i", 0.3495, 0.4641, 0.1214], ["Ge", "2i", 0.4004, 0.2845, 0.8785], ["Ge", "2i", 0.409, 0.0274, 0.3754], ["Se", "2i", 0.0305, 0.5211, 0.1459], ["Se", "2i", 0.1023, 0.0964, 0.3512], ["Se", "2i", 0.1471, 0.1537, 0.6481], ["Se", "2i", 0.2808, 0.7701, 0.1469], ["Se", "2i", 0.358, 0.3437, 0.3496], ["Se", "2i", 0.3936, 0.4076, 0.6505], ["Se", "2i", 0.4698, 0.9778, 0.8529], ["S", "2i", 0.2156, 0.7361, 0.8467]], "relaxed_in": "r²SCAN+rVV10", "starting_structure": "an ordered model of a disordered alloy, made by putting other elements into a structure from the Materials Project or the Crystallography Open Database and relaxing it with the learned potential PET-OMat"}, "ground_state": {"method": "r²SCAN+rVV10", "program": "dft", "energy_above_hull_meV_per_atom": 30, "magnetic_order": "none"}, "notes_on_the_results": {"notes": ["The same calculation in plain r²SCAN gives 163.36 eV. Part of that difference is the core's own, and alike in all of the element's crystals.", "The remaining notes are on the crystal's structure and ground state.", "At its size, the gap in r²SCAN+rVV10 is typically 20 to 40% too narrow, by our tests, and can be under half the real one."]}, "run_times": {"this_property": ["HSE06 single point (32 atoms, 16 k-points): 99 s on 16 vCPUs (AMD EPYC).", "r²SCAN DFPT permittivity and Born charges with their ground state (32 atoms, 48 k-points, 100-point k-mesh for the density and further k-points of its own for the field's response): 10 min on 32 vCPUs (AMD EPYC).", "pydefect, image-charge correction: 2 s on 4 vCPUs (Intel Xeon).", "HSE06 ΔSCF core-level binding energy from a ground state and a spin-polarised core-hole run (64 atoms, 8 k-points): 2.0 h on 32 vCPUs (Intel Xeon).", "r²SCAN+rVV10 single point (32 atoms, 16 k-points): 13 s on 16 vCPUs (AMD EPYC).", "r²SCAN single point (32 atoms, 16 k-points): 14 s on 16 vCPUs (AMD EPYC).", "r²SCAN ΔSCF core-level binding energy from a ground state and a spin-polarised core-hole run (64 atoms, 8 k-points): 4.7 min on 16 vCPUs (AMD EPYC).", "Together these used 71 vCPU-hours."]}}